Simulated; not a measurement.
{"formula": "Cs2PtCl4", "space_group": "P4/mmm", "property": "electric field gradients and quadrupole couplings", "method": {"name": "r²SCAN+rVV10", "program": "dft", "known_error": "In our tests on 74 crystals, 83 quadrupole couplings of various elements lay typically 10% from the measured ones, and within 25% four times in five, though small ones can be far off."}, "notes": ["The gradients are for atoms at rest. Vzz is the tensor's principal value of largest size. A coupling is the size of eQVzz/h, for the isotope's tabulated quadrupole moment Q (Stone, IAEA, INDC(NDS)-0833, 2021).", "Spin–orbit coupling is left out, which can move the gradients at and beside Pt. In our tests it moved some heavy elements' by next to nothing, and Bi's in Bi₂Se₃ by over half.", "The remaining notes are on the crystal's structure and ground state.", "In our tests on compounds of Rh, Ir, Pd, Pt or Au with oxygen or a halogen, the gap in r²SCAN+rVV10 was typically 30 to 50% narrower than HSE06's, which may itself be too wide.", "With spin–orbit coupling a gap in r²SCAN+rVV10 is usually too narrow, so it needn't be nearer the real one than the gap without."], "caution": "Some of these results are doubtful; see the notes after them.", "structure": {"cell": {"a": 7.274, "c": 4.703}, "sites": [["Cs", "2e", 0, 0.5, 0.5], ["Pt", "1a", 0, 0, 0], ["Cl", "4j", 0.2251, 0.2251, 0]], "relaxed_in": "r²SCAN+rVV10", "starting_structure": "a calculated one from the Materials Project"}, "values": {"sites": {"Cs": {"Vzz_1e21_V_per_m2": 5.19, "asymmetry": 0.99, "isotope": "133Cs", "quadrupole_coupling_size_MHz": 0.43, "highest_NQR_line_MHz": 0.082}, "Pt": {"Vzz_1e21_V_per_m2": null}, "Cl": {"Vzz_1e21_V_per_m2": 19.7, "asymmetry": 0.17, "Vzz_axis": "at right angles to c (towards a neighbouring Pt)", "isotope": "35Cl", "quadrupole_coupling_size_MHz": 39.0, "highest_NQR_line_MHz": 19.6}}}, "ground_state": {"method": "r²SCAN+rVV10", "program": "dft", "energy_above_hull_meV_per_atom": 45, "magnetic_order": "none"}, "notes_on_the_results": {"notes": ["In 10²¹ V/m², Vzz comes out as −14.3 (asymmetry 0.00) at Pt. That isn't given as a value, since it's what is left of large parts that cancel, on which our codes have disagreed.", "By Löwdin's projections, Cl's p orbital along the axis of Vzz holds 1.60 electrons, and the two across it 1.88 each on average. These counts move charge from anions to cations, so they compare only between sites with like neighbours, and to about 0.03 electron. In our tests such counts followed large changes of a gradient, but not always those of about 10%.", "Where the asymmetry is near 1, Vzz's sign and axis say little.", "The remaining notes are on the crystal's structure and ground state.", "The crystal's relaxation began in space group Cmcm with 14 atoms in the primitive cell, and ended within 0.03 Å of the higher symmetry of space group P4/mmm."]}, "run_times": {"this_property": ["r²SCAN+rVV10 single point with electric field gradients (7 atoms, 144 k-points): 12 s on 4 vCPUs (AMD EPYC).", "r²SCAN+rVV10 single point (7 atoms, 144 k-points): 13 s on 4 vCPUs (AMD EPYC).", "Together these used 1.7 vCPU-minutes."]}}